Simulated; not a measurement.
{"formula": "Cu2In2O5", "space_group": "Pna2_1", "property": "vacancy", "of": {"defect": "In vacancy", "site": ["In", "4a", 0.2116, 0.2888, 0.3885], "ends_as": "Cu on In's site, 4.7 Å from a vacancy of Cu", "charge": 0}, "method": {"name": "r²SCAN supercell, relaxed in a fixed cell", "program": "dft", "known_error": "In 25 pure metals the vacancy's energy was 0.3 eV from the measured one on average and up to 1.1 eV off, and five vacancies other than O's in compounds with a gap were 0.2 to 1.1 eV too low; no alloy or metallic compound was checked, and of magnetic compounds only two oxides, whose O vacancies were 0.3 and 0.9 eV too high."}, "notes": ["Those differ slightly, which adds to the error of any difference between the runs, and can by itself fail a check.", "It is in an antiferromagnetic supercell of 108 atoms that repeats every 9.9 Å.", "In the compound the chemical potential of In is at most its element's, and wherever it is lower, the vacancy costs less by as much.", "Only the neutral defect was calculated, though in a crystal with a gap a charged one may cost less.", "An element's sites are numbered in the order in which the structure lists them.", "The remaining notes are on the crystal's structure and ground state.", "r²SCAN can choose the wrong magnetic order, or give one to a crystal that really has none."], "caution": "Some of these results are doubtful; see the notes after them.", "values": {"formation_energy_with_its_atom_put_in_its_element_eV": 5.96, "the_same_with_no_atom_moved_eV": 8.11, "element_as": "tetragonal In (space group I4/mmm)", "change_of_net_moment_muB": null}, "structure": {"cell": {"a": 10.577, "b": 3.296, "c": 12.3}, "sites": [["Cu", "4a", 0.0095, 0.1627, 0], ["Cu", "4a", 0.24, 0.3471, 0.1062], ["In", "4a", 0.0384, 0.291, 0.7181], ["In", "4a", 0.2116, 0.2888, 0.3885], ["O", "4a", 0.071, 0.2112, 0.1503], ["O", "4a", 0.0775, 0.7758, 0.3594], ["O", "4a", 0.1244, 0.1897, 0.5528], ["O", "4a", 0.1724, 0.7915, 0.7467], ["O", "4a", 0.1787, 0.2955, 0.9557]], "relaxed_in": "r²SCAN", "starting_structure": "a measured one from the Crystallography Open Database"}, "ground_state": {"method": "r²SCAN", "program": "dft", "energy_above_hull_meV_per_atom": 25, "magnetic_order": "antiferromagnetic"}, "notes_on_the_results": {"notes": ["Of the sites that DFT relaxed, the cheapest is In2.", "Relaxing moves the nearest atoms: 6 O by 0.10 Å inwards on average. One Cu atom moves into the empty site and leaves its own, so the defect is an antisite, 4.7 Å from a vacancy of Cu. The distances that shorten by 0.4 Å or more, to under 3.6 Å, are 1 Cu–O from 3.68 to 2.01 Å, 1 Cu–O from 4.63 to 2.04 Å, 1 Cu–O from 6.48 to 2.05 Å, 1 Cu–O from 5.90 to 2.05 Å, 1 Cu–O from 6.28 to 2.19 Å, 1 Cu–O from 3.83 to 2.22 Å and 8 more, which may include new bonds.", "It has a net moment of 1.00 μB. A state with another net moment lies within 0.04 eV of this one, so its moment is unsure. The crystal's gap in r²SCAN is 1.06 eV, and the vacancy leaves 6.0 empty states in it, about 0.5 eV above the valence band (from 0.1 to 0.6 eV in this cell). Its filled levels lie up to about 0.1 eV above the valence band.", "Many real oxides, nitrides and halides trap a hole on one or two anions beside a cation's vacancy, and a functional without exact exchange tends to spread it. So such a vacancy's empty levels may lie much deeper in the gap, and nothing here shows that it is a shallow acceptor.", "A learned potential (PET-OMat) gave DFT its first guesses, and found no other low minimum by pushing the atoms around this vacancy. Eight further starting structures for DFT had a new bond between two of the vacancy's anions. Those gave no clearly lower form. The potential also relaxed nearby atoms of other elements into the empty site. Only its lowest result was a further starting structure for DFT, with one Cu moved in from 4.7 Å away, though the nearest Cu lies at 3.1 Å. That led to the lowest form. No run began with a new bond between the anions around the site that the Cu left, which might lower the form with the moved Cu. A form with the site still empty could persist behind a barrier, which wasn't calculated. Such a starting structure might lower another site too. Such a search can miss a still lower form. Also relaxed: In2 from its first guess, 0.25 eV higher (its largest move is O's 0.70 Å and its shortest new contact is Cu–O at 2.69 Å); In1 from its first guess, 0.26 eV higher (its largest move is O's 0.72 Å and its shortest new contact is Cu–O at 2.66 Å); In2 from a starting structure with bonded anions, 0.30 eV higher (its largest move is O's 0.73 Å and its shortest new contact is Cu–O at 2.66 Å); In2 from a starting structure with bonded anions, 2.27 eV higher; In1 from a starting structure with bonded anions, 2.33 eV higher; In2 from a starting structure with bonded anions, 3.37 eV higher; In1 from a starting structure with bonded anions, 3.42 eV higher. Part of that comparison is only on the relaxation's coarser k-points.", "The remaining notes are on the crystal's structure and ground state.", "Without a U, the gap in r²SCAN of a compound with moments on an open d shell can be several times too narrow."]}, "run_times": {"this_property": ["The learned potential PET-OMat, relaxations of a supercell with a vacancy (107 atoms, 2 defect positions): 88 s on 16 vCPUs (Intel Xeon).", "r²SCAN relaxation in a fixed cell, 12 runs (4 k-points, spin-polarised): from 1.9 min (107 atoms, 7 steps) to 9.9 min (107 atoms, 11 steps) on 16 vCPUs, summing to 46 min.", "r²SCAN single point, 8 runs (spin-polarised): from 58 s (36 atoms, 81 k-points) to 12 min (107 atoms, 3×3×3 k-mesh) on 16 vCPUs, summing to 25 min.", "r²SCAN single point, 5 runs (spin-polarised): from 52 s (36 atoms, 12 k-points) to 15 min (107 atoms, 4 k-points) on 4 vCPUs, summing to 36 min.", "r²SCAN relaxation in a fixed cell, 3 runs (107 atoms, 4 k-points, spin-polarised): from 25 min to 28 min (both of those: 11 steps) on 16 vCPUs (AMD EPYC), summing to 79 min.", "Together these used 43 vCPU-hours.", "Its runs, timed or not, include those on the perfect crystal, but not any shared ones behind its element's energy.", "Besides those, the learned potential PET-OMat, relaxations with an atom of another element moved into the empty site: 26 min on 16 vCPUs (AMD EPYC), for 64 vacancies at once."]}}